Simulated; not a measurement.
{"formula": "Cs2KFe(CN)6", "space_group": "P2_1/c", "property": "magnetic ordering temperature, exchange couplings and magnons", "method": {"name": "r²SCAN fit to collinear orders' energies, with a classical Monte Carlo", "program": "The DFT code and UppASD 6.0.2", "known_error": "On insulators in our tests, it came within a quarter of the measured ordering temperature for 8 of 17, and was mostly too high."}, "notes": ["These values belong to the calculated collinear order, which may well not be the real one, and another order would have others.", "The couplings are from the energies of collinear orders, with the relaxed crystal held. 13 runs were made, in cells of up to 64 atoms. The k-meshes have 16 to 36 points.", "The Curie–Weiss temperature is much rougher than an ordering temperature, and can have the wrong sign where couplings compete.", "A coupling's neighbours are the number of such pairs that an atom of its first site has, on average.", "With the same couplings, quantum spins S would have mean-field and Curie–Weiss temperatures (S + 1)/S times as large as these classical ones.", "For Cr, Mn, Fe and Ni, r²SCAN's couplings are about 1.2 to 2.2 times too strong (judging by Alaei et al., arXiv:2504.15764). Classical spins order too low, which partly hides that in the temperature.", "The remaining notes are on the crystal's structure and ground state.", "r²SCAN can choose the wrong magnetic order, or give one to a crystal that really has none."], "caution": "The crystal's structure or ground state is in some doubt; see the notes after the results.", "values": {"curie_temperature_K": 0.25, "mean_field_temperature_K": 0.33, "curie_weiss_temperature_K": 0.33, "model_keeps_the_order": true, "magnon_bandwidth_meV": 0.26, "spin_wave_stiffness_meV_Å2": 1.7, "exchange_stiffness_pJ_per_m": 0.0, "mean_spins_with_what_they_induce_μB": {"Fe": 1.0}, "chief_couplings": [{"pair": "Fe–Fe", "distance_Å": 7.74, "neighbours": 2, "J_meV": 0.01}, {"pair": "Fe–Fe", "distance_Å": 7.81, "neighbours": 4, "J_meV": 0.0}, {"pair": "Fe–Fe", "distance_Å": 7.94, "neighbours": 4, "J_meV": 0.01}, {"pair": "Fe–Fe", "distance_Å": 8.15, "neighbours": 2, "J_meV": 0.0}]}, "structure": {"cell": {"a": 7.738, "b": 8.145, "c": 13.325, "beta": 124.08}, "sites": [["Cs", "4e", 0.224, 0.0669, 0.7478], ["K", "2a", 0, 0, 0], ["Fe", "2d", 0.5, 0, 0.5], ["C", "4e", 0.2652, 0.1288, 0.4646], ["C", "4e", 0.3286, 0.6915, 0.9587], ["C", "4e", 0.411, 0.0284, 0.3352], ["N", "4e", 0.1212, 0.2069, 0.4417], ["N", "4e", 0.2228, 0.6928, 0.4315], ["N", "4e", 0.3581, 0.0474, 0.2351]], "relaxed_in": "r²SCAN", "starting_structure": "a measured one from the Crystallography Open Database"}, "ground_state": {"method": "r²SCAN", "program": "dft", "energy_above_hull_meV_per_atom": 93, "magnetic_order": "ferromagnetic", "kind_of_order_is_decided_in_this_method": false}, "notes_on_the_results": {"notes": ["They are fitted to E = −Σ J e·e over pairs of unit vectors, so a positive J favours parallel spins. There are 4 couplings, out to 8.1 Å, which take in those of longer bonds. The fit misses the energies by 0.00 meV per spin, where those energies span 0.06 meV per spin.", "All of one atom's couplings add up to: Fe +0.09 meV.", "In the model this order is stable against every small turn, so no spiral, canting or other order lies lower.", "The magnons are from linear spin-wave theory without anisotropy. Their stiffness is the geometric mean of three principal values that run from 1.3 to 2.6 meV Å².", "The remaining notes are on the crystal's structure and ground state.", "The magnetic order is undecided, since the lowest states are too close to rank with confidence. The spins lie 7.7 Å or more apart and hardly couple, so they would be paramagnetic at all but the lowest temperatures.", "Without a U, the gap in r²SCAN of a compound with moments on an open d shell can be several times too narrow."]}, "run_times": {"this_property": ["r²SCAN single point, 13 runs (spin-polarised): from 29 s (32 atoms, 36 k-points) to 72 s (64 atoms, 18 k-points) on 16 vCPUs (AMD EPYC), summing to 9.8 min.", "UppASD, classical Heisenberg Monte Carlo temperature scan with the model's ground state and spin waves (2 spins and 12 couplings per cell, supercells of some thousands of spins): 32 s on 16 vCPUs (AMD EPYC).", "Together these used 2.8 vCPU-hours."]}}